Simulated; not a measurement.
{"film": "amorphous In–Ga–Zn oxide (In:Ga:Zn = 1:3:2)", "defect": "one added H", "method": "Plane-wave PAW DFT in VASP 6.6.1, with the potentials In_d, Ga_d_GW, Zn, O and H, at 450 eV, in a periodic amorphous cell of about 72 metal atoms, made self-consistent at the one k-point (¼, ¼, ¼). Each run begins with a rough one in PBEsol, which in a charged cell gives a BRMIX warning, as it starts from neutral atoms. Every run is a single point at a structure that r²SCAN relaxed in our DFT code, in a cell that a learned potential had quenched. A defect's structure is a minimum from a search about one site. It needn't be the lowest there, nor its charge the stable one. The cell has one defect for about 100 O, and a uniform background cancels any charge. Its O are matched to the perfect film's by the least movement, which also names any vacant site, and a distance from the defect is from the nearest of that site and its H. r²SCAN and LAK are meta-GGAs, and HSE06 is a screened hybrid. A shift is a core electron's binding energy, as XPS sees it, less its element's mean in the perfect cell. An initial-state shift has no hole, and is that of the depth of r²SCAN's 1s level, for the metals too. A shift with the hole comes from the cost in total energy of taking an electron from one atom's O 1s, In 3d, Ga 2p or Zn 2p shell and out of the cell, while the valence electrons relax, without spin, and the atoms and the other core electrons are held. That cost less the 1s level's depth is set against its mean over eight O, or two atoms of that metal, drawn at random from the perfect cell, and the difference is added to the initial-state shift. A defect's cell is aligned with the perfect one on the levels of the half of the atoms that lie furthest from the defect. The atoms described are any hydroxyl's O, the nearest metal to any H on metal and, where electrons are trapped, the nearby metal or pair of metals whose spheres gain most s electrons in r²SCAN. Beside an H, those must also match the metals that hold the electrons in our DFT code. If that leaves no O or no metal, the most changed one is added, which is that within 4 Å whose 1s level the defect moves most, up or down. In, Ga and Zn count as bonded to O within 2.65, 2.35 and 2.5 Å, and to H within 2.45, 2.2 and 2.25, and H to O within 1.3.", "film's_making": "The film is modelled by 8 cubic, periodic and stoichiometric cells of 168 atoms, with no surface and no hydrogen of their own. A learned potential cooled each from a melt, at 10 K/ps from 1,900 to 700 K, at no pressure. r²SCAN relaxed the cells to zero pressure, though a cube keeps a shear stress of about 1 GPa, and aged them: it put a vacancy (neutral, and +2) or a proton at each O, or a hydride beside each metal atom, relaxed, undid that and relaxed again, and kept any form that was over 0.04 eV lower with no O–O or metal–metal bond. A wider search can still find lower ones. A sputtered or ALD film isn't made so, and its structure may differ.", "known_errors": "An initial-state shift can have the wrong sign beside a defect: in our first 450 or so defects, r²SCAN's hole added 0.4 to 1.0 eV at a hydroxyl, and took 0.3 to 1.0 eV from a metal with trapped electrons, 0.2 ± 0.1 from a hydride's metal and 0.1 ± 0.2 from an O beside a vacancy. Beside a charged defect that was alone, with no free carriers, the shifts would be roughly 0.2 eV higher for each positive charge and lower for each negative one, which can be 100% of them, and that isn't added. The few drawn atoms leave the zero of the shifts with a hole unsure by about 0.04 eV, or 8% of a shift of 0.5 eV. In five defects' cells, a cutoff of 600 eV or four k-points moved r²SCAN's shifts by at most 0.01 eV, or 2% of their mean size. Between gases, such shifts were within about 5% of those of PySCF with all electrons, though each metal had only two or three gases. No larger cell was tried, and no second code has repeated a film.", "lab_check": "Against hydroxyls' measured O 1s shifts in eight crystalline hydroxides and oxyhydroxides, r²SCAN's were 14% (0.16 eV) off on average, mostly too small, which passes our bar of 25%. LAK's and HSE06's were 12% off. In amorphous InGaZnO₄, ZnGa₂O₄ and ZnAl₂O₄, seven separations of O 1s from a metal's line, less the same in that metal's own oxide, were 92% (0.23 eV) off in r²SCAN, which misses that bar, though the sources themselves scatter by 0.1 to 0.3 eV. The shifts of metal–metal bonds in GaSe and InSe had the right sign and were 33% too small, but are too few for a test. No shift at a vacancy or a hydride was checked.", "series": "XPS shifts: added H atoms in amorphous In–Ga–Zn oxide (In:Ga:Zn = 1:3:2)", "cell": {"name": "cell 1, site 87", "atoms_with_no_defect": "In12 Ga36 Zn24 O96", "side_Å": 12.82, "film's_density_g/cm³": 5.48}, "charge": "+1", "hydrogen_is": "a hydroxyl", "atoms_within_4_Å_of_the_defect_or_described_below,_by_their_numbers_in_this_cell,_xyz_in_Å": "H 168: 0.00 0.00 0.00; O 135: 0.63 -0.28 -0.69; O 119: -1.20 0.83 1.46; Zn 53: -1.90 -1.23 0.64; Zn 64: 0.66 -2.30 -0.81; Ga 16: 0.07 0.84 -2.43; O 118: -1.56 1.40 -1.60; Zn 60: -1.11 2.41 0.02; In 8: 2.37 1.16 -0.37; Ga 37: 0.42 1.43 2.32; O 123: -1.32 -2.30 -0.84; O 117: 2.10 0.79 1.68; O 87: 0.98 2.28 -1.41; O 167: 0.38 3.02 1.23; O 100: 0.60 -0.23 3.49; O 74: -1.57 -2.54 2.04; O 140: 1.79 0.35 -3.13; O 157: -0.84 -0.47 -3.54; O 164: -3.62 -0.34 0.92; O 141: 3.74 -0.28 -0.76; Ga 34: -2.92 0.69 2.44; O 162: 1.67 -2.59 -2.39; In 6: -2.25 -1.78 -2.72; Ga 38: 2.42 -0.77 3.05", "about_this_form": ["A wider search in r²SCAN has since found a lower form at this site and charge."], "atoms": [{"line": "O 1s of atom 135", "is": "a hydroxyl's O", "neighbours_(and_how_many_O_each_metal_has)": "Zn at 2.02 Å (4 O), Ga at 2.14 Å (6 O), In at 2.28 Å (5 O); H at 0.972 Å", "from_the_defect_Å": 0.97, "in_the_perfect_film": "Zn at 1.96 Å (4 O), Ga at 1.98 Å (6 O), In at 2.19 Å (5 O), Zn at 2.28 Å (5 O)", "moved_from_there_Å": 0.23, "initial-state_shift_in_r²SCAN_eV": 0.89, "of_which_the_change_from_the_perfect_film_eV": 1.42, "shift_with_the_hole_eV": {"r²SCAN": 1.5, "LAK": 1.62, "HSE06": 1.51}}, {"line": "Zn 2p of atom 53", "is": "the most changed metal within 4 Å", "neighbours": "O at 1.91, 1.94, 1.96 and 2.32 Å; nearest metal Ga at 2.82 Å", "from_the_defect_Å": 2.35, "in_the_perfect_film": "O at 1.99, 2.06, 2.14, 2.20 and 2.28 Å; nearest metal Zn at 2.83 Å", "moved_from_there_Å": 0.53, "initial-state_shift_in_r²SCAN_eV": 0.72, "of_which_the_change_from_the_perfect_film_eV": 0.57, "shift_with_the_hole_eV": {"r²SCAN": 0.64, "LAK": 0.66, "HSE06": 0.68}}], "other_atoms_within_4_Å": {"columns": "the atom (and its neighbours), its distance from the defect in Å, its initial-state shift in r²SCAN, and the change in that from the perfect film, in eV", "rows": ["O 119 (Ga2Zn2) 2.07 0.52 0.24", "Zn 64 (4 O) 2.52 0.05 0.32", "Ga 16 (6 O) 2.57 -0.27 0.17", "O 118 (Ga2Zn) 2.64 -0.07 0.20", "Zn 60 (4 O, was 5 O) 2.65 0.15 0.21", "In 8 (5 O) 2.66 0.00 0.11", "Ga 37 (5 O) 2.76 0.45 0.11", "O 123 (InZn3) 2.78 0.24 0.50", "O 117 (InGa2Zn) 2.80 0.28 0.06", "O 87 (In2Ga, was In2GaZn) 2.85 -0.17 0.04", "O 167 (Ga2Zn) 3.29 -0.12 0.21", "O 100 (Ga2Zn2) 3.55 0.31 0.11", "O 74 (GaZn2) 3.61 -0.02 0.24", "O 140 (Ga2Zn) 3.62 -0.32 0.00", "O 157 (InGa2) 3.66 -0.37 0.03", "O 164 (InGa2Zn) 3.75 0.79 0.44", "O 141 (InGaZn) 3.83 -0.17 -0.03", "Ga 34 (5 O) 3.87 0.44 0.25", "O 162 (Ga2Zn) 3.90 -0.40 0.07", "In 6 (5 O) 3.95 -0.42 0.15", "Ga 38 (5 O) 3.97 0.11 0.01"]}, "initial-state_shifts_in_r²SCAN_of_the_cell's_95_O_other_than_a_hydroxyl's": {"mean_change_from_the_perfect_film_of_the_13_within_4_Å_eV": 0.16, "greatest_eV": {"here": 0.8, "at_the_same_sites_in_the_perfect_film": 0.79}, "number_over_+0.8_eV": {"here": 1, "at_the_same_sites_in_the_perfect_film": 0}}, "rough_addition_to_the_shifts_beside_the_defect_if_it_were_alone,_with_no_background_or_free_carriers,_as_a_point_charge_in_the_film's_calculated_static_permittivity_eV": 0.23, "mean_seconds_for_one_hole_on_16_vCPUs,_with_the_last_two_starting_from_r²SCAN's_orbitals": {"the start in PBEsol": 228, "r²SCAN": 392, "LAK": 360, "HSE06": 2500}, "run_times": ["r²SCAN ground state, with core levels and field gradients, in VASP, 2 runs (168 to 169 atoms): 708 to 764 s each on 16 vCPUs (AMD EPYC).", "single points with a core hole in r²SCAN, then LAK, then HSE06, in VASP, 2 runs (169 atoms): 3,253 to 3,709 s each on 16 vCPUs (AMD EPYC, Intel Xeon).", "LAK ground state, with core levels and field gradients, in VASP (169 atoms): 808 s on 16 vCPUs (Intel Xeon).", "HSE06 ground state, with core levels and field gradients, in VASP (169 atoms): 4,664 s on 16 vCPUs (AMD EPYC)."]}